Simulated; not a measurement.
{"formula": "Sr2CoInO5", "space_group": "Cmc2_1", "property": "lattice thermal conductivity", "of": {"temperature_K": 300}, "method": {"name": "the phonons' Boltzmann equation with three-phonon, four-phonon and isotope scattering but none by spins, and wave-like tunnelling between branches, on forces from r²SCAN+U", "program": "The DFT code, phono3py 4.13 and FourPhonon 1.3, with our own scripts for the force constants", "known_error": "In our test of r²SCAN near 300 K on 44 crystals that are bonded in three dimensions, it lay typically 13% above single crystals' measured values and 50% above polycrystals', and one in ten was off by a factor of 2. None of those was a metal or a magnet, or held hydrogen."}, "notes": ["The crystal is taken as perfectly ordered, and any mixing of its elements on one kind of site, as in a solid solution, would usually lower the conductivity, and greatly if their masses differ widely.", "The conductivity is a mean over directions, for the perfect lattice as it is at 0 K, whether or not that survives to this temperature.", "The force constants were fitted to the forces in 40 randomly displaced supercells, with Born charges found by perturbation theory with PBEsol+U, on the crystal as relaxed in that, with a U of 3.32 eV on Co.", "The strongest bonds set the cubic forces' share, which says little of a loosely held atom.", "The carriers' medians are weighted by the heat that each mode carries, and that of the free path needn't be the product of the other two. These medians follow whichever modes still carry the heat, so more scattering can raise them.", "The carriers' speed along a direction is only its part that way, and the figures that name no direction are of the mean.", "Branches are counted from the lowest at each wavevector.", "The phonons' mesh has 390 wavevectors, and a listed mode's share of the heat is that of all its equivalent wavevectors together. The modes nearest Γ also stand for the longer waves that the mesh misses, so their shares, and those of the lowest frequencies, depend on the mesh.", "Tunnelling between branches is in the conductivity, and is left out of the shares of the heat and of the medians.", "An element's sites are numbered in the order in which the structure lists them.", "The heat capacity and the diffusivity too are the vibrations' alone.", "Wavevectors q are in the reciprocal axes of the conventional cell.", "The remaining notes are on the crystal's structure and ground state.", "In our tests on oxides, the gap in r²SCAN with a U missed measured ones by 0.5 eV on average, and was about as often too wide as too narrow.", "r²SCAN+U can choose the wrong magnetic order, or give one to a crystal that really has none."], "structure": {"cell": {"a": 3.363, "b": 13.757, "c": 10.562}, "sites": [["Sr", "4a", 0, 0.1057, 0], ["Sr", "4a", 0, 0.1447, 0.3711], ["Co", "4a", 0, 0.4731, 0.2341], ["In", "4a", 0, 0.2089, 0.6618], ["O", "4a", 0, 0.0463, 0.6494], ["O", "4a", 0, 0.2841, 0.0259], ["O", "4a", 0, 0.3237, 0.2928], ["O", "4a", 0, 0.3672, 0.6822], ["O", "4a", 0, 0.492, 0.8958]], "relaxed_in": "r²SCAN+U (U = 2.3 eV on Co)", "starting_structure": "a calculated one from the Alexandria database"}, "values": {"conductivity_W_per_m_K": 3.1, "conductivity_by_axis_W_per_m_K": {"a": 4.8, "b": 2.2, "c": 2.3}, "isotopically_pure_conductivity_W_per_m_K": 3.1, "conductivity_in_100_nm_grains_W_per_m_K": 2.4, "conductivity_by_axis_within_one_100_nm_grain_W_per_m_K": {"a": 3.8, "b": 1.7, "c": 1.7}, "frequency_below_which_heat_is_carried_in_100_nm_grains_cm-1": {"50%": 88, "90%": 223}, "percent_of_heat_by_the_lowest_three_branches_in_100_nm_grains": 44, "lattice_thermal_diffusivity_mm2_per_s": 1.2, "isochoric_heat_capacity_MJ_per_m3_K": 2.55, "heat_carriers": {"median_free_path_nm": 14, "median_speed_km_per_s": 2.5, "median_lifetime_ps": 5.4, "percent_of_heat_capacity_that_carries_half_the_heat": 0.97}, "heat_carriers_along_the_best_direction": {"median_speed_km_per_s": 1.9, "median_lifetime_ps": 3.2, "percent_of_heat_capacity_that_carries_half_the_heat": 1.6}, "heat_carriers_along_the_worst_direction": {"median_speed_km_per_s": 2.2, "median_lifetime_ps": 9.8, "percent_of_heat_capacity_that_carries_half_the_heat": 0.15}, "frequency_below_which_heat_is_carried_cm-1": {"50%": 57, "90%": 185}, "percent_of_heat_by_frequency_cm-1": {"0 to 50": 43, "50 to 100": 24, "100 to 150": 17, "150 to 200": 7, "200 to 250": 2, "250 to 300": 1, "300 to 350": 1, "over 350": 4}, "percent_of_heat_by_branch": {"1": 17, "2": 32, "3": 8, "4": 4, "5": 3, "6": 2, "7 to 54": 34}, "modes_that_carry_the_most_heat": [{"branch": 2, "at": "q = (1/13, 0, 0)", "equivalent_wavevectors": 2, "frequency_cm-1": 27, "speed_km_per_s": 3.5, "lifetime_ps": 78, "percent_of_heat": 6.2}, {"branch": 2, "at": "q = (0, 1/3, 0)", "equivalent_wavevectors": 2, "frequency_cm-1": 26, "speed_km_per_s": 3.2, "lifetime_ps": 70, "percent_of_heat": 4.9}, {"branch": 2, "at": "q = (1/13, 0, 1/5)", "equivalent_wavevectors": 4, "frequency_cm-1": 33, "speed_km_per_s": 3.2, "lifetime_ps": 34, "percent_of_heat": 3.7}, {"branch": 1, "at": "q = (1/13, 0, 1/5)", "equivalent_wavevectors": 4, "frequency_cm-1": 29, "speed_km_per_s": 2.8, "lifetime_ps": 36, "percent_of_heat": 2.9}, {"branch": 2, "at": "q = (0, 1/3, 1/5)", "equivalent_wavevectors": 4, "frequency_cm-1": 31, "speed_km_per_s": 3.0, "lifetime_ps": 28, "percent_of_heat": 2.8}, {"branch": 2, "at": "q = (0, 0, 1/5)", "equivalent_wavevectors": 2, "frequency_cm-1": 20, "speed_km_per_s": 3.1, "lifetime_ps": 54, "percent_of_heat": 2.6}, {"branch": 3, "at": "q = (0, 0, 1/5)", "equivalent_wavevectors": 2, "frequency_cm-1": 29, "speed_km_per_s": 4.4, "lifetime_ps": 23, "percent_of_heat": 2.2}, {"branch": 2, "at": "q = (1/13, 1/3, 1/5)", "equivalent_wavevectors": 8, "frequency_cm-1": 41, "speed_km_per_s": 3.0, "lifetime_ps": 12, "percent_of_heat": 2.1}], "heat_capacity_weighted_anharmonic_linewidth_percent_of_frequency": 3.4, "cubic_forces_at_classical_thermal_displacements_percent_of_harmonic": 18, "four_phonon_percent_of_heat_carrying_phonons_scattering": 12, "tunnelling_percent_of_conductivity": 14}, "ground_state": {"method": "r²SCAN+U", "program": "dft", "energy_above_hull_meV_per_atom": 63, "magnetic_order": "antiferromagnetic"}, "notes_on_the_results": {"notes": ["The forces are those of the antiferromagnetic state that was calculated, at 0 K. Its spins or orbitals then have less symmetry than the crystal, so the fit averages the force constants over their domains, and misses the harmonic forces by 0.6%. Heat that the spins carry is left out, and so is their scattering of phonons. That scattering would lower the lattice's part, above all where the spins are disordered. In our test at 300 K, MnF₂, MnO and MnTe, and NiO and Fe₂O₃ with a U, came out at 0.7 to 1.4 times their measured conductivities, but Cr₂O₃ at 3.4 times.", "The conductivity would be 15% higher without four-phonon scattering, and 2% lower in the relaxation-time approximation.", "Our own correction for the longest sound waves, which phono3py's mesh samples poorly, gives 12% of the conductivity.", "The grains' walls are taken to scatter every phonon. The conductivity in grains includes 0.45 W/(m K) of tunnelling, which was calculated again with the walls' scattering added to the modes' widths. The values by axis within one grain include tunnelling.", "Tunnelling isn't calculated again for the mean values without four-phonon scattering and with one isotope of each element, but is held at 0.45 W/(m K).", "By the fitted force constants, the lowest optical mode at Γ is 67 cm⁻¹, moving the atoms mostly along a, with 40% of its kinetic energy on In, 30% on Sr (29% on Sr1), 18% on Co and 13% on O; and the lowest mode of the waves that double the cell, at q = (0, 0, 1/2), is 44 cm⁻¹, moving the atoms mostly along a, with 38% of its kinetic energy on Sr (21% on Sr1 and 17% on Sr2), 30% on In, 16% on O and 15% on Co. A mode can be low because its atoms are heavy, so these shares needn't show which atom is held most loosely.", "A separate calculation of its harmonic spectrum, by frozen waves, found no imaginary mode at its own wavevectors."]}, "run_times": {"this_property": ["Drawing of randomly displaced supercells: 2 s on 4 vCPUs (Intel Xeon).", "r²SCAN+U single point, 44 runs (spin-polarised): from 23 s (108 atoms, 2 k-points) to 3.5 min (180 atoms, 2 k-points) on 16 vCPUs, summing to 61 min.", "PBEsol+U single point, 2 runs (36 atoms, 24 k-points, spin-polarised): 54 to 73 s each on 4 vCPUs (Intel Xeon).", "PBEsol+U single point (36 atoms, 90 k-points, spin-polarised): 32 s on 16 vCPUs (AMD EPYC).", "PBEsol+U search for the lowest filling of the orbitals (36 atoms, 6 k-points, spin-polarised, light settings): 5.8 min on 4 vCPUs (Intel Xeon).", "PBEsol+U relaxation (36 atoms, 24 k-points, spin-polarised, 7 steps): 30 s on 16 vCPUs (AMD EPYC).", "PBEsol+U single point with band energies, 2 runs (36 atoms, 90 k-points, spin-polarised): 43 s (bands at 28 k-points) and 2.5 min (bands at 65 k-points) on 16 vCPUs.", "PBEsol+U DFPT permittivity and Born charges with their ground state (36 atoms, 32 k-points, further k-points of its own for the field's response, spin-polarised): 3.1 min on 16 vCPUs (Intel Xeon).", "phono3py and FourPhonon, phonon Boltzmann transport with three-phonon scattering and randomly sampled four-phonon processes, after a fit of force constants to given forces (18 atoms, 390 three-phonon q-points): 6.0 min on 16 vCPUs (AMD EPYC).", "Together these used 20 vCPU-hours."]}}